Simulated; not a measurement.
{"film": "amorphous In–Ga oxide (In:Ga = 1:1)", "defect": "an oxygen vacancy", "method": "Plane-wave PAW DFT in VASP 6.6.1, with the potentials In_d, Ga_d_GW, Zn, O and H, at 450 eV, in a periodic amorphous cell of about 72 metal atoms, made self-consistent at the one k-point (¼, ¼, ¼). Each run begins with a rough one in PBEsol, which in a charged cell gives a BRMIX warning, as it starts from neutral atoms. Every run is a single point at a structure that r²SCAN relaxed in our DFT code, in a cell that a learned potential had quenched. A defect's structure is a minimum from a search about one site. It needn't be the lowest there, nor its charge the stable one. The cell has one defect for about 100 O, and a uniform background cancels any charge. Its O are matched to the perfect film's by the least movement, which also names any vacant site, and a distance from the defect is from the nearest of that site and its H. r²SCAN and LAK are meta-GGAs, and HSE06 is a screened hybrid. A shift is a core electron's binding energy, as XPS sees it, less its element's mean in the perfect cell. An initial-state shift has no hole, and is that of the depth of r²SCAN's 1s level, for the metals too. A shift with the hole comes from the cost in total energy of taking an electron from one atom's O 1s, In 3d, Ga 2p or Zn 2p shell and out of the cell, while the valence electrons relax, without spin, and the atoms and the other core electrons are held. That cost less the 1s level's depth is set against its mean over eight O, or two atoms of that metal, drawn at random from the perfect cell, and the difference is added to the initial-state shift. A defect's cell is aligned with the perfect one on the levels of the half of the atoms that lie furthest from the defect. The atoms described are any hydroxyl's O, the nearest metal to any H on metal and, where electrons are trapped, the nearby metal or pair of metals whose spheres gain most s electrons in r²SCAN. Beside an H, those must also match the metals that hold the electrons in our DFT code. If that leaves no O or no metal, the most changed one is added, which is that within 4 Å whose 1s level the defect moves most, up or down. In, Ga and Zn count as bonded to O within 2.65, 2.35 and 2.5 Å, and to H within 2.45, 2.2 and 2.25, and H to O within 1.3.", "film's_making": "The film is modelled by 8 cubic, periodic and stoichiometric cells of 180 atoms, with no surface and no hydrogen of their own. A learned potential cooled each from a melt, at 10 K/ps from 1,900 to 700 K, at no pressure. r²SCAN relaxed the cells to zero pressure, though a cube keeps a shear stress of about 1 GPa, and aged them: it put a vacancy (neutral, and +2) or a proton at each O, or a hydride beside each metal atom, relaxed, undid that and relaxed again, and kept any form that was over 0.04 eV lower with no O–O or metal–metal bond. A wider search can still find lower ones. A sputtered or ALD film isn't made so, and its structure may differ.", "known_errors": "An initial-state shift can have the wrong sign beside a defect: in our first 450 or so defects, r²SCAN's hole added 0.4 to 1.0 eV at a hydroxyl, and took 0.3 to 1.0 eV from a metal with trapped electrons, 0.2 ± 0.1 from a hydride's metal and 0.1 ± 0.2 from an O beside a vacancy. Beside a charged defect that was alone, with no free carriers, the shifts would be roughly 0.2 eV higher for each positive charge and lower for each negative one, which can be 100% of them, and that isn't added. The few drawn atoms leave the zero of the shifts with a hole unsure by about 0.04 eV, or 8% of a shift of 0.5 eV. In five defects' cells, a cutoff of 600 eV or four k-points moved r²SCAN's shifts by at most 0.01 eV, or 2% of their mean size. Between gases, such shifts were within about 5% of those of PySCF with all electrons, though each metal had only two or three gases. No larger cell was tried, and no second code has repeated a film.", "lab_check": "Against hydroxyls' measured O 1s shifts in eight crystalline hydroxides and oxyhydroxides, r²SCAN's were 14% (0.16 eV) off on average, mostly too small, which passes our bar of 25%. LAK's and HSE06's were 12% off. In amorphous InGaZnO₄, ZnGa₂O₄ and ZnAl₂O₄, seven separations of O 1s from a metal's line, less the same in that metal's own oxide, were 92% (0.23 eV) off in r²SCAN, which misses that bar, though the sources themselves scatter by 0.1 to 0.3 eV. The shifts of metal–metal bonds in GaSe and InSe had the right sign and were 33% too small, but are too few for a test. No shift at a vacancy or a hydride was checked.", "series": "XPS shifts: oxygen vacancies in amorphous In–Ga oxide (In:Ga = 1:1)", "cell": {"name": "cell 3, site 88", "atoms_with_no_defect": "In36 Ga36 O108", "side_Å": 13.2, "film's_density_g/cm³": 6.02}, "charge": "+2", "metals_about_the_vacant_site_in_the_perfect_film": "In2Ga", "atoms_within_4_Å_of_the_defect_or_described_below,_by_their_numbers_in_this_cell,_xyz_in_Å": "the vacant site: 0.00 0.00 0.00; In 34: -1.88 -0.79 0.60; O 126: 2.02 -0.73 0.95; O 178: -0.28 -2.19 0.86; O 86: -2.12 1.28 -0.23; Ga 50: -0.67 2.45 -0.14; In 2: 1.38 -2.14 -0.57; O 163: 0.38 -1.38 -2.25; O 149: 0.21 2.10 -1.69; O 111: 0.08 2.47 1.53; O 76: -2.05 0.27 2.40; In 8: 0.91 0.54 -3.03; In 33: 1.04 -1.70 2.59; Ga 65: -0.77 1.53 2.87; O 172: -3.02 -0.99 -1.20; O 177: 0.40 0.24 3.59; Ga 61: 3.36 0.43 1.41; O 150: 2.92 2.11 0.74; O 162: 2.88 0.97 -2.14; In 30: -1.74 -2.06 -2.65; O 137: -1.85 -0.09 -3.50; In 32: -3.21 0.95 -2.16", "about_this_form": ["A wider search in r²SCAN has since found a lower form at this site and charge.", "The film doesn't go back once this defect is undone, so its changes include a lasting rearrangement."], "atoms": [{"line": "O 1s of atom 178", "is": "the most changed O within 4 Å", "neighbours_(and_how_many_O_each_metal_has)": "In at 2.14 Å (5 O), In at 2.19 Å (6 O), In at 2.23 Å (6 O), In at 2.26 Å (6 O)", "from_the_defect_Å": 2.36, "in_the_perfect_film": "In at 2.09 Å (6 O), In at 2.10 Å (6 O), In at 2.13 Å (5 O)", "moved_from_there_Å": 0.47, "initial-state_shift_in_r²SCAN_eV": 0.78, "of_which_the_change_from_the_perfect_film_eV": 1.03, "shift_with_the_hole_eV": {"r²SCAN": 0.41, "LAK": 0.43, "HSE06": 0.43}}, {"line": "In 3d of atom 34", "is": "the most changed metal within 4 Å", "neighbours": "O at 2.09, 2.14, 2.14, 2.18 and 2.24 Å; nearest metal In at 3.05 Å", "from_the_defect_Å": 2.13, "in_the_perfect_film": "O at 2.08, 2.09, 2.13, 2.16 and 2.21 Å; nearest metal In at 3.11 Å", "moved_from_there_Å": 0.36, "initial-state_shift_in_r²SCAN_eV": 0.57, "of_which_the_change_from_the_perfect_film_eV": 0.72, "shift_with_the_hole_eV": {"r²SCAN": 0.47, "LAK": 0.48, "HSE06": 0.5}}], "other_atoms_within_4_Å": {"columns": "the atom (and its neighbours), its distance from the defect in Å, its initial-state shift in r²SCAN, and the change in that from the perfect film, in eV", "rows": ["O 126 (In2Ga) 2.35 -0.14 0.15", "O 86 (In3Ga, was In2Ga) 2.48 -0.02 0.55", "Ga 50 (4 O) 2.54 -0.20 0.12", "In 2 (6 O, was 5 O) 2.61 0.06 0.02", "O 163 (In4) 2.67 0.31 0.10", "O 149 (InGa2) 2.71 0.07 0.03", "O 111 (InGa2) 2.90 0.30 0.30", "O 76 (InGa2) 3.17 0.55 0.35", "In 8 (5 O) 3.21 0.08 0.14", "In 33 (6 O) 3.26 0.17 0.31", "Ga 65 (4 O) 3.34 0.44 0.42", "O 172 (In4) 3.39 0.20 -0.04", "O 177 (In2Ga2, was InGa2) 3.62 0.50 0.54", "Ga 61 (4 O) 3.67 0.21 0.00", "O 150 (InGa2) 3.67 0.36 -0.07", "O 162 (InGa2) 3.72 0.34 -0.04", "In 30 (6 O) 3.78 -0.48 -0.29", "O 137 (In3, was In4) 3.96 -0.49 -0.51", "In 32 (6 O) 3.98 -0.22 -0.11"]}, "initial-state_shifts_in_r²SCAN_of_the_cell's_107_O": {"mean_change_from_the_perfect_film_of_the_12_within_4_Å_eV": 0.2, "greatest_eV": {"here": 0.78, "at_the_same_sites_in_the_perfect_film": 0.81}, "number_over_+0.8_eV": {"here": 0, "at_the_same_sites_in_the_perfect_film": 1}}, "rough_addition_to_the_shifts_beside_the_defect_if_it_were_alone,_with_no_background_or_free_carriers,_as_a_point_charge_in_the_film's_calculated_static_permittivity_eV": 0.39, "mean_seconds_for_one_hole_on_16_vCPUs,_with_the_last_two_starting_from_r²SCAN's_orbitals": {"the start in PBEsol": 190, "r²SCAN": 305, "LAK": 342, "HSE06": 2078}, "run_times": ["r²SCAN ground state, with core levels and field gradients, in VASP, 2 runs (179 to 180 atoms): 501 to 851 s each on 16 vCPUs (AMD EPYC, Intel Xeon).", "single points with a core hole in r²SCAN, then LAK, then HSE06, in VASP, 2 runs (179 atoms): 2,755 to 3,076 s each on 16 vCPUs (AMD EPYC, Intel Xeon).", "LAK ground state, with core levels and field gradients, in VASP (179 atoms): 827 s on 16 vCPUs (Intel Xeon).", "HSE06 ground state, with core levels and field gradients, in VASP (179 atoms): 2,969 s on 16 vCPUs (AMD EPYC)."]}